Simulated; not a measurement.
{"formula": "C8H5CuN2O2", "space_group": "P2_1/c", "property": "effective masses", "method": {"name": "r²SCAN+rVV10 without spin–orbit coupling or phonons, as the bare bands' conductivity masses, averaged over each edge's carriers at 300 K", "program": "The DFT code and BoltzTraP2 26.3.1"}, "notes": ["The layers lie in the bc plane.", "A carrier's mass is the harmonic mean over directions.", "The distance to the next band is the least at one k-point, among the states within 0.1 eV of the edge.", "A density-of-states mass gives the effective density of states at 300 K, and can lie under the conductivity mass where a band isn't parabolic.", "Values are capped at 50 mₑ. A heavier mass is only rough, and the interpolation's noise can make it far too light.", "The remaining notes are on the crystal's structure and ground state.", "r²SCAN binds monovalent Cu in oxides too weakly against divalent Cu and the metal, by about 0.1 eV for each Cu atom in our test against measurement. So it makes Cu₂O unstable against CuO and Cu, though the real one is stable.", "r²SCAN+rVV10 puts Cu's and Ag's filled d levels too high, so such a compound's gap is typically 0.6 to 1.1 eV too narrow, and can close."], "caution": "Some of these results are doubtful; see the notes after them.", "values": {"electron_mass_mₑ": 1.8, "electron_masses_by_direction_mₑ": {"along b": 0.86, "at 19° from c": 2.9, "at 19° from the normal to the bc plane": 5.2}, "electron_mass_within_layers_mₑ": 1.3, "electron_density_of_states_mass_mₑ": 2.1, "effective_density_of_conduction_states_at_300_K_per_cm3": 7.7e+19, "conduction_bottom_at": "Γ", "distance_to_the_next_conduction_band_eV": 0.0, "hole_mass_mₑ": 21, "hole_masses_by_direction_mₑ": {"along c": 10, "along b": 22, "normal to the bc plane": "over 50"}, "hole_mass_within_layers_mₑ": 14, "hole_density_of_states_mass_mₑ": 16, "effective_density_of_valence_states_at_300_K_per_cm3": 1.6e+21, "valence_top_at": "Γ", "distance_to_the_next_valence_band_eV": 0.0}, "structure": {"cell": {"a": 6.97, "b": 7.736, "c": 12.71, "beta": 101.94}, "sites": [["Cu", "4e", 0.0484, 0.0278, 0.0989], ["C", "4e", 0.1657, 0.0079, 0.3516], ["C", "4e", 0.1713, 0.7104, 0.0306], ["C", "4e", 0.2525, 0.0709, 0.4583], ["C", "4e", 0.2543, 0.5378, 0.0471], ["C", "4e", 0.3291, 0.2381, 0.4731], ["C", "4e", 0.3342, 0.0231, 0.6506], ["C", "4e", 0.4092, 0.2041, 0.0759], ["C", "4e", 0.4136, 0.1869, 0.6645], ["O", "4e", 0.1468, 0.099, 0.2685], ["O", "4e", 0.1654, 0.694, 0.6123], ["N", "4e", 0.1008, 0.7328, 0.4313], ["N", "4e", 0.1044, 0.6571, 0.8465], ["H", "4e", 0.0394, 0.7096, 0.7743], ["H", "4e", 0.3227, 0.1803, 0.9031], ["H", "4e", 0.3301, 0.5598, 0.2187], ["H", "4e", 0.4699, 0.0747, 0.0879], ["H", "4e", 0.4768, 0.232, 0.7448]], "relaxed_in": "r²SCAN+rVV10", "starting_structure": "a measured one from the Crystallography Open Database"}, "ground_state": {"method": "r²SCAN+rVV10", "program": "dft", "energy_above_hull_meV_per_atom": 239, "magnetic_order": "none"}, "notes_on_the_results": {"notes": ["Holes, whose edge lies at Γ: 10.3 mₑ along c, 21.9 along b and 1400 normal to the bc plane, with a harmonic mean of 20.9. Within the layers the mass runs from 10.3 mₑ along c to 21.9 along b, with a harmonic mean of 14.0. Their density-of-states mass, with all bands and valleys, is 16.2 mₑ. At the edge's own wavevector, the next band lies 0.09 eV lower. Among the states within 0.1 eV of the edge, that vertical distance falls to zero.", "The gap of these bands, 0.75 eV, is well under HSE06's with spin–orbit coupling, 1.87, so their edges may be other states than the real ones, or have other shapes.", "The remaining notes are on the crystal's structure and ground state.", "Its volume ends 7% smaller than in the measured structure from which it began. The calculation leaves out thermal and zero-point expansion."], "on_the_method": {"known_error": "We have no test on bands as narrow as its holes', whose masses depend strongly on the functional, and whose real carriers often hop as small polarons."}}, "run_times": {"this_property": ["r²SCAN+rVV10 single point with band energies, 7 runs (72 atoms, 36 k-points): from 14 s (bands at 1 k-point) to 99 s (bands at 320 k-points) on 16 vCPUs (AMD EPYC), summing to 6.4 min.", "BoltzTraP2, band interpolation and Boltzmann transport (72 atoms, 5 bands, 441 irreducible k-points): 12 s on 4 vCPUs (AMD EPYC).", "Together these used 1.7 vCPU-hours."]}}